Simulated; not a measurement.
{"material": "amorphous SiO₂/largely crystalline HfO₂ with an oxide layer of 75% Ti and 25% Ho", "family": "dipole layers between amorphous silica and largely crystalline hafnia", "design": {"dopant": "Ho", "codopant": "Ti", "share": 75}, "added_cations_1e14_per_cm2": {"Ho": 1.81, "Ti": 5.44}, "method": "Learned potentials made this structure. NEP89 quenched the two films, and PET-MAD relaxed them, and then, with every mass set to 25 u, melted the middle of the stack at 5000 K, held it at 3200 K for 4.5 ps, cooled it to 1400 K in 9 ps and then to 100 K, and relaxed it. r²SCAN in our DFT code at 500 eV (PAW, Γ point, dipole correction) then relaxed it for up to 12 steps, towards 0.12 eV/Å. Atoms tagged 0 stayed where the potentials put them, and those tagged 2 moved as one body. The undoped stacks' and crystalline oxides' values were calculated beforehand in our DFT code, with the same PAW files. A threshold shift is the vacuum step of a blank, which is the same stack with a layer of HfO₂, less this stack's. The learned potential is poor for open 4f shells, so it melted Y in place of Ho, and only the DFT relaxation tells the two apart. There Ho is trivalent, with its 4f electrons held in the core, so their levels are left out of the gap.", "check_against_measurements": "This method missed its check: for six elements, differences between mean shifts were 0.32 V off, where 0.25 was allowed and predicting no change gives 0.44. That supports a large change's direction, and not its size. The other quantities are unchecked. No measured shift was compared for Ho. Measured with Ti alone, in other stacks: about +0.25 V for 1 nm of its oxide (Maeng et al., Applied Physics Letters 96, 082905, 2010).", "limits": "There is no silicon channel, gate metal or fixed charge, and the layer was put at the interface by hand. The potentials have no explicit long-range electrostatics. PET-MAD's energies favour large dipoles more than r²SCAN's do, so it probably exaggerates differences between layers. The slab's free faces can set its gap. The melt's height is fixed by an assumed volume for each oxide, which the added thickness mostly repeats.", "note": "This is one small glass. Its step scatters from glass to glass by 0.6 to 1.2 V, depending on the layer, so only the mean of many is a prediction. A state's shares are as our DFT code divides it among the atoms, and another division would give other shares.", "caution": "Some of these results are doubtful; see the notes after them.", "zero_of_the_shifts": "The blank only adds HfO₂ to HfO₂, which should shift nothing, yet its vacuum step lies 0.26 ± 0.05 V from that of the stack with no layer, for an unknown cause. So the zero of these shifts is unsure by about that much, and those from the blank were mostly more negative than the measured ones. This layer's mean shift is negative from the blank and positive from the stack with no layer, so the calculation doesn't show which way it moves a threshold.", "threshold_shift_of_all_cells_V": {"mean": -0.212, "standard_error": 0.063, "cells": 127, "mean_from_the_stack_with_no_layer": 0.057}, "r2SCAN": {"vacuum_step_hafnia_less_silica_eV": -1.655, "slab_gap_eV": 3.524, "highest_filled_state_shares": {"O": 0.93, "Si": 0.01, "Hf": 0.01, "Ti": 0.04, "Ho": 0.01}, "lowest_empty_state_shares": {"O": 0.23, "Si": 0.0, "Hf": 0.04, "Ti": 0.72, "Ho": 0.01}, "threshold_shift_V": 0.135, "largest_force_left_eV_per_angstrom": 0.095, "dopants": {"Ho": {"effective_coordination_number": 5.21, "oxygen_bond_angstrom": 2.268, "share_of_its_oxygens_on_Si": 0.4, "share_of_its_oxygens_on_Hf": 0.3}, "Ti": {"effective_coordination_number": 3.99, "oxygen_bond_angstrom": 1.857, "share_of_its_oxygens_on_Si": 0.24, "share_of_its_oxygens_on_Hf": 0.48}}, "Si_O_Si_bridges": 44, "oxygens_on_one_Si": 8, "O_O_bonds": 0}, "structure_from_the_learned_potentials": {"cell_angstrom": [10.5, 10.5, 29.0], "elements": "O Si O Si O O O Si O O Si Si O O Si Si O Si O Si O O O O O O Si O O Si Si O Si O O O O O O O O O Si O Si Si Si Si O O O O O O O O Si Si O O O O Si Si O O Si O O O O Si O O Hf O Hf O O O O O O O Hf Hf O Hf O O O O O O O O O O O Hf O Hf O O O Hf Hf O Hf O Hf O O O O Hf O O O O O Hf Hf Hf O Hf O Hf O O O O O Hf Hf O Hf Hf Hf O Hf O Hf O Ti O Ti O O Ho O Ti O Ti O O O O O Ho O Ti Ti O O O O", "tags": "10011010111001110001011000111001110010000001100101111000100010110011111012112111111111122212211122222221211122212221212122211111222121122221112211111111111111111111111", "positions_angstrom": [[6.137, 1.958, 12.651], [8.084, 5.656, 6.591], [2.458, 1.23, 7.788], [0.774, 2.505, 13.199], [4.445, 6.25, 9.869], [4.621, 7.228, 5.496], [2.247, 3.111, 9.906], [8.967, 0.831, 7.176], [1.848, 7.112, 10.695], [6.071, 8.584, 10.82], [2.914, 3.313, 11.368], [7.81, 8.662, 6.793], [7.625, 8.585, 8.426], [7.846, 7.923, 12.614], [4.871, 5.539, 11.244], [6.746, 9.378, 9.599], [8.011, 5.58, 8.22], [2.859, 3.557, 5.758], [8.404, 7.239, 6.265], [9.048, 7.545, 11.627], [5.014, 1.647, 7.234], [10.145, 9.086, 14.359], [0.239, 3.001, 11.77], [6.356, 9.006, 6.161], [0.539, 3.223, 7.956], [4.599, 8.04, 7.96], [5.778, 2.635, 11.241], [9.426, 4.271, 9.976], [8.364, 6.489, 10.614], [5.016, 5.669, 5.911], [3.93, 6.607, 8.386], [7.707, 10.486, 10.342], [1.249, 7.371, 9.231], [4.149, 2.29, 11.374], [9.648, 1.973, 6.227], [4.716, 5.544, 7.488], [9.141, 0.901, 15.318], [10.43, 6.488, 8.944], [6.643, 5.344, 5.826], [5.637, 10.237, 8.75], [2.336, 6.854, 8.144], [2.965, 3.714, 7.37], [6.07, 1.26, 8.381], [8.321, 2.325, 11.271], [6.224, 8.078, 12.399], [10.417, 3.417, 6.437], [4.815, 8.59, 6.431], [9.787, 0.096, 14.051], [9.85, 0.458, 8.47], [10.262, 0.515, 10.855], [8.648, 0.209, 12.879], [2.359, 2.756, 12.864], [3.416, 4.839, 11.688], [3.967, 4.629, 5.164], [7.546, 1.38, 7.734], [0.984, 8.976, 9.036], [8.709, 0.749, 11.36], [3.644, 0.997, 6.646], [3.87, 9.921, 6.216], [9.304, 4.615, 6.207], [5.897, 4.281, 11.174], [1.226, 3.705, 5.455], [9.077, 5.726, 9.4], [9.28, 3.625, 11.431], [8.76, 9.914, 6.388], [3.258, 1.998, 5.399], [10.29, 9.891, 9.666], [3.31, 10.421, 14.504], [6.056, 2.173, 9.707], [10.3, 6.916, 12.511], [9.596, 8.684, 10.605], [2.073, 2.758, 8.322], [10.142, 7.427, 18.008], [3.153, 9.05, 22.015], [8.324, 3.625, 18.288], [8.988, 6.383, 14.841], [1.4, 7.936, 22.3], [4.974, 5.21, 19.45], [10.381, 9.924, 18.712], [5.415, 1.363, 15.792], [8.506, 7.67, 20.158], [8.136, 5.267, 19.44], [4.954, 2.394, 20.264], [6.582, 7.724, 18.306], [1.575, 3.641, 18.352], [3.256, 6.182, 19.631], [3.46, 2.367, 18.045], [10.151, 0.023, 23.403], [8.4, 4.121, 23.829], [4.899, 4.12, 23.836], [1.072, 2.831, 16.624], [8.402, 1.315, 23.778], [1.403, 9.375, 23.827], [9.499, 1.938, 17.946], [1.309, 7.649, 20.104], [1.566, 5.085, 19.958], [10.15, 9.051, 22.014], [8.4, 9.373, 23.829], [4.9, 6.563, 23.779], [3.152, 5.27, 23.405], [10.148, 1.273, 21.818], [3.153, 0.02, 23.406], [1.398, 6.565, 23.772], [8.34, 2.506, 20.132], [1.397, 1.316, 23.775], [9.925, 1.079, 19.704], [10.19, 6.176, 19.665], [3.255, 7.609, 18.244], [6.651, 0.021, 23.405], [3.153, 3.801, 22.014], [8.399, 2.685, 22.303], [8.232, 10.465, 19.931], [6.647, 3.802, 22.015], [3.152, 1.274, 21.823], [4.901, 9.372, 23.832], [10.076, 7.743, 15.842], [6.645, 6.524, 21.823], [4.844, 7.709, 20.221], [6.648, 9.052, 22.013], [1.388, 2.12, 19.929], [10.15, 6.523, 21.819], [8.399, 7.936, 22.303], [6.649, 5.27, 23.407], [1.488, 8.699, 18.324], [3.47, 6.71, 15.433], [8.34, 8.945, 18.511], [6.664, 10.254, 17.96], [4.862, 8.945, 18.425], [1.404, 4.123, 23.829], [3.152, 6.524, 21.821], [4.904, 1.314, 23.781], [4.002, 3.596, 15.499], [8.402, 6.562, 23.773], [3.376, 1.224, 19.736], [6.507, 6.383, 19.777], [10.152, 3.799, 22.014], [4.901, 7.934, 22.304], [1.402, 2.685, 22.301], [10.152, 5.271, 23.402], [10.228, 4.485, 18.47], [6.576, 1.2, 19.597], [8.63, 3.721, 16.308], [4.9, 2.684, 22.306], [6.649, 1.276, 21.821], [9.872, 2.474, 16.05], [2.735, 5.082, 17.619], [3.128, 8.801, 15.145], [1.551, 5.33, 13.521], [2.467, 8.073, 13.469], [4.302, 1.752, 13.864], [5.392, 6.642, 12.305], [1.737, 6.825, 12.504], [8.415, 8.794, 16.482], [4.853, 2.705, 16.838], [0.005, 3.355, 14.347], [4.991, 10.433, 19.84], [0.604, 0.958, 13.589], [1.535, 8.684, 16.279], [8.928, 4.613, 12.648], [6.556, 9.845, 15.594], [6.449, 2.722, 18.045], [10.082, 5.339, 13.951], [2.534, 5.345, 15.703], [2.826, 10.125, 18.653], [4.667, 9.039, 16.387], [0.769, 5.984, 15.727], [5.788, 8.994, 13.643]]}, "structure_after_r2SCAN": {"cell_angstrom": [10.5, 10.5, 29.0], "elements": "O Si O Si O O O Si O O Si Si O O Si Si O Si O Si O O O O O O Si O O Si Si O Si O O O O O O O O O Si O Si Si Si Si O O O O O O O O Si Si O O O O Si Si O O Si O O O O Si O O Hf O Hf O O O O O O O Hf Hf O Hf O O O O O O O O O O O Hf O Hf O O O Hf Hf O Hf O Hf O O O O Hf O O O O O Hf Hf Hf O Hf O Hf O O O O O Hf Hf O Hf Hf Hf O Hf O Hf O Ti O Ti O O Ho O Ti O Ti O O O O O Ho O Ti Ti O O O O", "tags": "10011010111001110001011000111001110010000001100101111000100010110011111012112111111111122212211122222221211122212221212122211111222121122221112211111111111111111111111", "positions_angstrom": [[6.113, 1.942, 12.648], [8.084, 5.656, 6.591], [2.458, 1.23, 7.788], [0.712, 2.47, 13.134], [4.434, 6.237, 9.867], [4.621, 7.228, 5.496], [2.241, 3.108, 9.9], [8.967, 0.831, 7.176], [1.843, 7.082, 10.677], [6.028, 8.561, 10.781], [2.894, 3.302, 11.361], [7.81, 8.662, 6.793], [7.625, 8.585, 8.426], [7.798, 7.943, 12.578], [4.86, 5.523, 11.239], [6.727, 9.361, 9.58], [8.011, 5.58, 8.22], [2.859, 3.557, 5.758], [8.404, 7.239, 6.265], [9.006, 7.553, 11.603], [5.014, 1.647, 7.234], [10.044, 9.046, 14.232], [0.19, 2.966, 11.705], [6.356, 9.006, 6.161], [0.539, 3.223, 7.956], [4.599, 8.04, 7.96], [5.774, 2.628, 11.238], [9.427, 4.271, 9.93], [8.333, 6.49, 10.596], [5.016, 5.669, 5.911], [3.93, 6.607, 8.386], [7.684, 10.468, 10.311], [1.246, 7.371, 9.22], [4.137, 2.294, 11.373], [9.648, 1.973, 6.227], [4.716, 5.544, 7.488], [9.048, 0.839, 15.253], [10.43, 6.488, 8.944], [6.643, 5.344, 5.826], [5.637, 10.237, 8.75], [2.336, 6.854, 8.144], [2.965, 3.714, 7.37], [6.07, 1.26, 8.381], [8.271, 2.317, 11.194], [6.177, 8.074, 12.358], [10.417, 3.417, 6.437], [4.815, 8.59, 6.431], [9.704, 0.068, 13.977], [9.85, 0.458, 8.47], [10.24, 0.503, 10.848], [8.568, 0.221, 12.821], [2.304, 2.72, 12.828], [3.413, 4.815, 11.686], [3.967, 4.629, 5.164], [7.546, 1.38, 7.734], [0.984, 8.976, 9.036], [8.675, 0.747, 11.307], [3.644, 0.997, 6.646], [3.87, 9.921, 6.216], [9.304, 4.615, 6.207], [5.892, 4.273, 11.17], [1.226, 3.705, 5.455], [9.073, 5.736, 9.392], [9.24, 3.602, 11.364], [8.76, 9.914, 6.388], [3.258, 1.998, 5.399], [10.282, 9.884, 9.659], [3.187, 10.448, 14.432], [6.028, 2.174, 9.7], [10.248, 6.898, 12.476], [9.579, 8.678, 10.586], [2.073, 2.758, 8.322], [9.986, 7.382, 17.858], [2.977, 8.973, 21.858], [8.173, 3.573, 18.141], [8.86, 6.335, 14.729], [1.225, 7.859, 22.143], [4.81, 5.167, 19.281], [10.218, 9.878, 18.577], [5.293, 1.326, 15.696], [8.334, 7.614, 20.006], [7.96, 5.224, 19.26], [4.784, 2.335, 20.108], [6.414, 7.691, 18.162], [1.419, 3.599, 18.228], [3.088, 6.134, 19.47], [3.3, 2.314, 17.896], [9.976, -0.054, 23.246], [8.224, 4.044, 23.672], [4.723, 4.043, 23.68], [0.948, 2.823, 16.489], [8.227, 1.238, 23.621], [1.227, 9.298, 23.67], [9.376, 1.91, 17.812], [1.144, 7.593, 19.953], [1.399, 5.035, 19.817], [9.974, 8.974, 21.857], [8.224, 9.296, 23.672], [4.724, 6.486, 23.623], [2.976, 5.193, 23.248], [9.972, 1.196, 21.662], [2.977, -0.057, 23.249], [1.222, 6.488, 23.615], [8.173, 2.452, 19.977], [1.221, 1.239, 23.619], [9.763, 1.025, 19.557], [10.02, 6.132, 19.509], [3.085, 7.565, 18.09], [6.475, -0.056, 23.248], [2.978, 3.724, 21.857], [8.223, 2.608, 22.146], [8.07, 10.417, 19.789], [6.471, 3.725, 21.859], [2.977, 1.197, 21.666], [4.726, 9.295, 23.676], [9.918, 7.712, 15.715], [6.47, 6.447, 21.666], [4.67, 7.651, 20.067], [6.472, 8.975, 21.856], [1.222, 2.073, 19.795], [9.975, 6.446, 21.662], [8.224, 7.859, 22.146], [6.474, 5.193, 23.25], [1.325, 8.66, 18.175], [3.344, 6.673, 15.313], [8.175, 8.904, 18.376], [6.514, 10.222, 17.824], [4.692, 8.892, 18.289], [1.228, 4.046, 23.672], [2.976, 6.447, 21.665], [4.728, 1.238, 23.625], [3.904, 3.552, 15.353], [8.226, 6.485, 23.616], [3.205, 1.172, 19.583], [6.336, 6.333, 19.619], [9.976, 3.722, 21.857], [4.725, 7.857, 22.147], [1.227, 2.608, 22.145], [9.976, 5.194, 23.245], [10.071, 4.454, 18.32], [6.41, 1.149, 19.448], [8.476, 3.667, 16.166], [4.724, 2.607, 22.149], [6.474, 1.199, 21.665], [9.746, 2.442, 15.934], [2.59, 5.026, 17.485], [2.999, 8.823, 15.044], [1.485, 5.282, 13.431], [2.399, 8.113, 13.367], [4.238, 1.74, 13.781], [5.37, 6.628, 12.302], [1.673, 6.815, 12.469], [8.261, 8.764, 16.346], [4.708, 2.672, 16.723], [-0.084, 3.328, 14.252], [4.823, 10.386, 19.683], [0.53, 0.93, 13.54], [1.392, 8.672, 16.145], [8.86, 4.586, 12.568], [6.423, 9.834, 15.506], [6.299, 2.683, 17.909], [10.001, 5.302, 13.872], [2.413, 5.308, 15.568], [2.655, 10.079, 18.513], [4.54, 9.019, 16.262], [0.649, 5.969, 15.599], [5.7, 9.006, 13.572]]}, "notes_on_the_results": {"known_limit": "Where our DFT code holds a lanthanide's 4f shell in the core, it uses pslibrary's PAW files with an added f projector. That projector was set by agreement with VASP, so a repeat in VASP isn't wholly independent. "}, "run_times": ["melt and quench of 2 cells with the learned potential PET-MAD, 64 runs (167 atoms): 1,998 to 6,622 s each on 4 vCPUs (AMD EPYC, Intel Xeon).", "r²SCAN relaxation in our DFT code, 128 runs (167 atoms): 124 to 1,223 s each on 16 vCPUs (AMD EPYC, Intel Xeon).", "HSE06 single point in our DFT code, 4 runs (167 atoms): 518 to 1,206 s each on 16 vCPUs (AMD EPYC, Intel Xeon)."]}